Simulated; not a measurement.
{"formula": "Mg2Ag5Ga2", "space_group": "C2/c", "property": "electric field gradients and quadrupole couplings", "method": {"name": "r²SCAN", "program": "dft", "known_error": "In our tests on 74 crystals, 83 quadrupole couplings of various elements lay typically 10% from the measured ones, and within 25% four times in five, though small ones can be far off."}, "notes": ["The gradients are for atoms at rest. Vzz is the tensor's principal value of largest size. A coupling is the size of eQVzz/h, for the isotope's tabulated quadrupole moment Q (Stone, IAEA, INDC(NDS)-0833, 2021). A site's number counts its element's sites in the structure's order."], "caution": "Some of these results are doubtful; see the notes after them.", "values": {"sites": {"Mg": {"Vzz_1e21_V_per_m2": -1.09, "asymmetry": 0.77, "isotope": "25Mg", "quadrupole_coupling_size_MHz": 5.24, "highest_NQR_line_MHz": 1.44}, "Ag1": {"Vzz_1e21_V_per_m2": -4.36, "asymmetry": 0.94}, "Ag2": {"Vzz_1e21_V_per_m2": 2.51, "asymmetry": 0.59}, "Ag3": {"Vzz_1e21_V_per_m2": -3.31, "asymmetry": 0.87}, "Ga": {"Vzz_1e21_V_per_m2": 5.6, "asymmetry": 0.51, "Vzz_axis": "at 58° to its shortest bond (to Ag)", "isotope": "69Ga", "quadrupole_coupling_size_MHz": 23.2, "highest_NQR_line_MHz": 12.1}}}, "structure": {"cell": {"a": 12.074, "b": 10.749, "c": 5.022, "beta": 99.47}, "sites": [["Mg", "8f", 0.0962, 0.205, 0.0236], ["Ag", "4e", 0, 0.5586, 0.25], ["Ag", "8f", 0.0988, 0.0708, 0.4987], ["Ag", "8f", 0.2071, 0.4312, 0.0977], ["Ga", "8f", 0.1638, 0.3181, 0.5619]], "relaxed_in": "r²SCAN", "starting_structure": "a calculated one from the Alexandria database"}, "ground_state": {"method": "r²SCAN", "program": "dft", "energy_above_hull_meV_per_atom": 50, "magnetic_order": "none"}, "notes_on_the_results": {"notes": ["By Löwdin's projections, Ga's p orbital along the axis of Vzz holds 0.89 electrons, and the two across it 1.02 each on average. These counts move charge from anions to cations, so they compare only between sites with like neighbours, and to about 0.03 electron. In our tests an imbalance of under 0.2 electron followed the gradient poorly.", "At Mg, Ag1, Ag2 and Ag3, a coarser mesh of k-points may change the gradient by up to a quarter, or by 0.04 × 10²¹ V/m² where it is small.", "Where the asymmetry is near 1, Vzz's sign and axis say little.", "The remaining notes are on the crystal's structure and ground state.", "The crystal's relaxation moved far from the starting structure.", "The crystal's relaxation began in space group Cc with 18 atoms in the primitive cell, and ended within 0.03 Å of the higher symmetry of space group C2/c."]}, "run_times": {"this_property": ["r²SCAN single point with electric field gradients, 2 runs (18 atoms): 40 s (288 k-points) and 95 s (640 k-points) on 16 vCPUs (Intel Xeon).", "r²SCAN single point (18 atoms, 288 k-points): 63 s on 16 vCPUs (Intel Xeon).", "Together these used 53 vCPU-minutes."]}}